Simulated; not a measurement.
{"formula": "Y2Rh3Ge5", "space_group": "Ibam", "property": "orbital make-up of the electronic states", "method": {"name": "r²SCAN, with Löwdin's projections of the states", "program": "our DFT code", "known_error": "In our tests on 61 crystals, our DFT code and VASP agreed within 0.05 eV on a centre and 1 point on a share nine times in ten, but another choice of orbitals often changes a share by 10 to 60% of itself, and typically moves a centre by 0.1 eV, or by 0.3 for an early metal's d and 0.7 for a metal's p."}, "notes": ["Our DFT code projects the states on free atoms' orbitals, made orthogonal by Löwdin's method, and our own script averages over energy, so counts and shares are approximate.", "A shell's centre is the mean energy of the middle 80% of its filled states, over all its element's atoms, and its marks are the means around their 10% and 90% points. Its count includes its share of the bonds, so a formally empty shell has one too.", "Energies are from the Fermi level, and states are counted down to −12 eV, or −17 for Y 4d, Ge 4s and Ge 4p. A shell may have gaps between its marks, so its centre is a mean and needn't be a level. Weight in a distant band can pull a mark far out, and the centre too.", "Densities of states are of both spins, and are converged to about 5%, except beside narrow peaks and in dips. Those at the Fermi level are averaged over about 0.1 eV, so beside a steep edge they take in its tail.", "The rest of the states lies in shells that aren't named, such as most elements' outer s, or in no orbital, as between the atoms. Most metals' empty p shells aren't projected on, so their neighbours' counts and shares take in part of that weight.", "The d shell of Y is wide enough to take in part of the neighbours' states, so its weight in the filled states and at the Fermi level can be too high."], "caution": "The crystal's structure or ground state is in some doubt; see the notes after the results.", "values": {"filled_shells": {"Y 4d": {"electrons_per_atom": 2.1, "centre_eV": -2.75, "lower_mark_eV": -8.3, "upper_mark_eV": -0.4}, "Rh 4d": {"electrons_per_atom": 8.4, "centre_eV": -3.09, "lower_mark_eV": -5.2, "upper_mark_eV": -1.3}, "Ge 4s": {"electrons_per_atom": 1.3, "centre_eV": -9.21, "lower_mark_eV": -11.6, "upper_mark_eV": -4.5}, "Ge 4p": {"electrons_per_atom": 2.7, "centre_eV": -3.69, "lower_mark_eV": -7.4, "upper_mark_eV": -0.9}}, "states_at_the_fermi_level_per_eV_per_atom": 0.46, "mean_states_per_eV_per_atom_in_ranges_from_the_fermi_level": {"−1.5 to 0 eV": 0.47, "−0.3 to 0 eV": 0.49, "0 to 0.3 eV": 0.45, "0 to 1.5 eV": 0.31}, "shares_at_the_fermi_level_percent": {"Rh 4d": 37, "Ge 4p": 31, "Y 4d": 22, "Ge 4s": 5, "the rest": 5}, "states_at_the_fermi_level_per_eV_per_atom_of_its_element": {"Y 4d": 0.5, "Rh 4d": 0.57, "Ge 4s": 0.044, "Ge 4p": 0.29}}, "structure": {"cell": {"a": 10.056, "b": 11.852, "c": 5.95}, "sites": [["Y", "8j", 0.2289, 0.3657, 0], ["Rh", "4a", 0, 0, 0.25], ["Rh", "8j", 0.1069, 0.6419, 0], ["Ge", "4b", 0.5, 0, 0.25], ["Ge", "8g", 0, 0.2207, 0.25], ["Ge", "8j", 0.1629, 0.098, 0]], "relaxed_in": "r²SCAN", "starting_structure": "a calculated one from the Materials Project"}, "ground_state": {"method": "r²SCAN", "program": "our DFT code", "energy_above_hull_meV_per_atom": 0, "magnetic_order": "ferromagnetic", "kind_of_order_is_decided_in_this_method": false}, "notes_on_the_results": {"notes": ["Within 1.5 eV of the Fermi level the density of states, per eV and atom and averaged over about 0.1 eV, is highest (0.55) at the lower end of that range. Within 1.5 eV of the Fermi level it is lowest (0.17) at +0.55 eV.", "The remaining notes are on the crystal's structure and ground state.", "The crystal's relaxation began in space group C2/c with 20 atoms in the primitive cell, and ended within 0.03 Å of the higher symmetry of space group Ibam.", "The magnetic order is undecided, since the lowest states are too close to rank with confidence. DFT often gives a metal weak moments that the real one lacks, so this one's may not be real."]}, "run_times": {"this_property": ["Our DFT code, r²SCAN single point with density of states (20 atoms, 175 k-points, 1,053-point k-mesh for the density of states, spin-polarised): 6.0 min on 16 vCPUs (AMD EPYC)."]}}